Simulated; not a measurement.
{"formula": "LaYCo2Sn2C", "space_group": "Cm", "property": "relaxed structure and formation energy", "method": {"name": "r²SCAN", "program": "dft", "known_error": "On alloys and other crystals with few anions or none in our tests, it missed measured formation enthalpies by 0.05 eV per atom and volumes by 1.5% on average. Its competing phases and elements may have used any of our builds. Put on one zero, their energies agreed within 0.13 meV per atom in nine of ten, but about one magnetic run in fifty ended in another state."}, "notes": ["A learned potential took the relaxation's first steps, and DFT finished it. No distortion of lower symmetry was looked for, except any that an order of spins or orbitals brings, so the crystal may be unstable against one.", "The values with spin–orbit coupling rest on a further run, with no atom moved. All the others leave it out.", "The hull is built from a list of measured and predicted phases of these elements, in the same method. Most of those were relaxed by a learned potential and then loosely by DFT, which in a few left the potential's cell as it was.", "In our tests the cohesive energies of 22 transition metals missed by 0.4 eV per atom on average, and a compound carries its elements' errors in proportion.", "The states at the Fermi level are averaged over about 0.1 eV.", "A label such as Co1 counts that element's sites, in the structure's order.", "Our list of phases has no other structure of this formula, so none was compared.", "r²SCAN puts the magnetic metals Cr, Fe and Co too low in energy beside many of their compounds, so one that has been made can seem unstable, most of all where that element is among its competing phases. In our tests, the formation energies of CoSb, Co₂P, Zr₂Co, HfCo₂, FeGe, FeSi and Cr₃Si lay about 0.1 to 0.2 eV per atom above measured ones, but those of Pt's alloys with Cr or Fe (CrPt₃, FePt, FePt₃ and Fe₃Pt) lay about as far below. r²SCAN puts grey tin, the reference for Sn, about 0.1 eV per atom too far below white tin, the metal (against the real difference in Mehl et al., arXiv:2010.07168). So a metal's formation energy can be about 0.1 eV too high for each Sn atom, as our fit to measured intermetallics also finds, with a wide scatter. That changes its energy above the hull only where elemental Sn is a competing phase."], "values": {"formation_energy_eV_per_atom": -0.453, "energy_above_hull_meV_per_atom": 78, "cohesive_energy_eV_per_atom": 4.97, "band_gap_eV": 0.0, "states_at_fermi_level_per_eV_per_atom": 0.55, "unenhanced_sommerfeld_coefficient_mJ_per_K2_per_mol_of_atoms": 1.3, "density_g_per_cm3": 7.18, "volume_Å3_per_atom": 19.66, "magnetic_order": "none", "formation_energy_with_spin_orbit_eV_per_atom": -0.455, "band_gap_with_spin_orbit_eV": 0.0, "states_at_fermi_level_with_spin_orbit_per_eV_per_atom": 0.55, "dimensions_of_bonding": 3, "is_polar": true, "nearest_neighbours_Å": {"Co–C": 1.71, "Co–Sn": 2.51, "Y–C": 2.67, "La–C": 2.81}, "neighbours": {"La": "2 C at 2.81 Å (99° apart), 5 Co (1 at 3.15, 2 at 3.21 and 2 at 3.27 Å), 6 Sn (2 at 3.37, 3 at 3.39 and 1 at 3.53 Å) and 1 Y at 3.42 Å", "Y": "2 C at 2.67 Å (106° apart), 5 Co (2 at 3.15, 1 at 3.23 and 2 at 3.27 Å), 6 Sn at 3.32 to 3.49 Å and 1 La at 3.42 Å", "Co1": "1 C at 1.71 Å, 3 Sn (2 at 2.52 and 1 at 2.60 Å), 3 Y (2 at 3.15 and 1 at 3.23 Å) and 2 La at 3.27 Å", "Co2": "1 C at 1.71 Å, 3 Sn (2 at 2.51 and 1 at 2.67 Å) and 3 La (1 at 3.15 and 2 at 3.21 Å)", "Sn1": "3 Co (2 at 2.51 and 1 at 2.60 Å), 3 Sn (1 at 3.15 and 2 at 3.50 Å), 3 Y (2 at 3.32 and 1 at 3.45 Å) and 3 La (2 at 3.39 and 1 at 3.53 Å)", "Sn2": "3 Co (2 at 2.52 and 1 at 2.67 Å), 1 Sn at 3.15 Å, 3 La (2 at 3.37 and 1 at 3.39 Å) and 3 Y (2 at 3.38 and 1 at 3.49 Å)", "C": "2 Co at 1.71 Å (175° apart), 2 Y at 2.67 Å and 2 La at 2.81 Å [CCo₂Y₂La₂ octahedron, uneven bonds, angles 77 to 106°]"}, "shortest_distances_of_other_pairs_Å": {"Co–Co": 3.41}, "lowest_mixture_of_other_formulas": [{"formula": "La2Sn3", "space_group": "P-1", "share_of_atoms": 0.357, "formation_energy_eV_per_atom": -0.837, "structure_is_from": "the Materials Project"}, {"formula": "YCoC2", "space_group": "Cc", "share_of_atoms": 0.286, "formation_energy_eV_per_atom": -0.387, "structure_is_by_analogy": true}, {"formula": "Co", "share_of_atoms": 0.214}, {"formula": "YSn", "space_group": "Cmcm", "share_of_atoms": 0.143, "formation_energy_eV_per_atom": -0.853, "structure_is_by_analogy": true}], "energy_above_that_mixture_meV_per_atom": 78}, "structure": {"cell": {"a": 10.969, "b": 4.276, "c": 7.277, "beta": 126.28}, "sites": [["La", "2a", 0, 0, 0], ["Y", "2a", 0.1148, 0, 0.6538], ["Co", "2a", 0.3804, 0, 0.5858], ["Co", "2a", 0.7429, 0, 0.0695], ["Sn", "2a", 0.3888, 0, 0.2364], ["Sn", "2a", 0.7319, 0, 0.4271], ["C", "2a", 0.565, 0, 0.8205]], "relaxed_in": "r²SCAN", "before_relaxation": {"source": "a calculated one from the Open Quantum Materials Database", "space_group": "Cm", "cell": {"a": 11.037, "b": 4.295, "c": 7.285, "beta": 126.25}, "sites": [["La", "2a", 0, 0, 0], ["Y", "2a", 0.112, 0, 0.6526], ["Co", "2a", 0.3776, 0, 0.5802], ["Co", "2a", 0.7408, 0, 0.0735], ["Sn", "2a", 0.3885, 0, 0.2315], ["Sn", "2a", 0.7281, 0, 0.4296], ["C", "2a", 0.5628, 0, 0.8203]]}}, "notes_on_the_results": {"notes": ["The formation energy is relative to double hcp La, hcp Y (ferromagnetic in r²SCAN, unlike the real metal; the moments lower that metal by about 40 meV per Y atom), ferromagnetic fcc Co (lower in r²SCAN than its usual form), grey Sn and graphite.", "No lower state came from starting with parallel or opposed spins."]}, "run_times": {"relaxation_and_ground_state": ["The learned potential PET-OMat, first guess at the structure, which DFT may not use (7 atoms): 10 s on 4 vCPUs (AMD EPYC).", "r²SCAN single point, 8 runs (7 atoms): from 12 s (256 k-points, light settings) to 30 s (240 k-points, spin-polarised, light settings) on 4 vCPUs (AMD EPYC), summing to 2.9 min.", "r²SCAN single point, 10 runs: from 14 s (7 atoms, 672 k-points) to 41 s (14 atoms, 120 k-points, spin-polarised, light settings) on 16 vCPUs (AMD EPYC), summing to 4.5 min.", "r²SCAN relaxation (7 atoms, 288 k-points, 6 steps): 16 s on 16 vCPUs (AMD EPYC).", "r²SCAN single point with band energies (7 atoms, 360 k-points, bands at 432 k-points): 20 s on 16 vCPUs (AMD EPYC).", "r²SCAN single point with density of states (7 atoms, 144 k-points, 1,152-point k-mesh for the density of states): 13 s on 16 vCPUs (AMD EPYC).", "r²SCAN+SOC single point with density of states (7 atoms, 144 k-points, 1,152-point k-mesh for the density of states): 42 s on 16 vCPUs (AMD EPYC).", "Together these used 1.8 vCPU-hours."]}}